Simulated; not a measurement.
{"step": "PF2* → PF* + F*", "face": "RhAl(110)", "about": "Part of a network of reactions for the thermal atomic layer deposition of RhAl on itself. The slab was cut from the crystal at rev-vdW-DF2's lattice (a = 2.990 Å), and is 6.4 Å thick, with its lowest 50% of atoms held and Al and Rh outermost. In rev-vdW-DF2 it had the lowest surface energy of 8 endings of 5 low-index faces that aren't polar, each in its smallest cell, at chemical potentials midway between those of the film's equilibria with its two neighbouring solids. In rev-vdW-DF2's tests of this slab with Cl, CO and an adatom, a finer k-mesh than the energies' moved an energy of adsorption by up to 0.04 eV (2.3%), a wider cell (where the site was the same) by 0.009 eV (0.5%), and more held layers by 0.06 eV (3.7%), where the percentages are of those energies' mean size.", "method": "Plane-wave PAW DFT in our DFT code. rev-vdW-DF2 made the structures and vibrations, from starts that learned potentials proposed, and r²SCAN+rVV10, optB88-vdW and RPBE are single points on those structures. optB88-vdW is close kin to rev-vdW-DF2, so their agreement shows little, and RPBE has no dispersion, so it binds large fragments too weakly. A star marks what is adsorbed. Each fragment is alone in its cell on a clean face, where a film that grows is crowded and rough. Energies are electronic, with no zero-point energy unless they say so. The slab is Al32Rh32, with its lowest 32 atoms held, in a cell of 1.01 nm² by 22.5 Å, with a dipole correction. Its k-mesh is 2×2 shifted for structures and 3×3 for energies, which are extrapolated from a Gaussian smearing of 0.2 eV. Each energy had a search for lower electronic states. rev-vdW-DF2's also tested for a magnet, and the other methods have spin only where it found one. Wavenumbers are with the slab held still, so by the reduced mass the stretch of a bond to one of its atoms is too low, by up to about half where that atom is much the lighter. Reactants and products are each at their lowest found, and apart, from runs that aren't among those timed here. Atoms count as bonded within 1.22 times the sum of their covalent radii plus 0.1 Å, and hollows of different stacking aren't told apart.", "search": "The learned potential PET-MAD began 18 scans and 40 guesses with the bonds half made, and refined the lowest, which it also tried at 24 other places. Another learned potential climbed from 32 copies of the lowest tops. DFT tried 2 of the lowest paths, and a lower one may exist. Moves between sites and conformers are taken to be faster than the step. One calculator jumped between all these structures, which is the likely cause of any warning on its trajectory's energy.", "known_errors": ["Against 15 barriers of small molecules on Ru, Rh, Ir and NiAl, derived from measurements (three are those of functionals that match molecular beams, one of them RPBE), the mean absolute error was 0.41 eV (46% of the mean size) in rev-vdW-DF2, 0.50 (55%) in r²SCAN+rVV10, 0.35 (39%) in optB88-vdW and 0.16 (18%) in RPBE. On average rev-vdW-DF2 put the 7 from the gas 0.56 eV (77%) too low, the 5 splittings on the surface 0.29 eV (31%) too low and the 3 recombinations 0.28 eV (22%) too high. In rev-vdW-DF2, 29 differences between them of over 0.2 eV (0.87 on average) were 58% off, and 86% had the right sign. So rev-vdW-DF2 missed our pass mark (0.2 eV and 25%, with differences under 50% off and 85% right in sign). RPBE met it. Trends between faces are barely tested. No measured case had a halogen, a precursor or a large ligand, or was on Mo or a silicide.", "A random 162 steps were searched again on PET-MAD alone, about three times as hard and from another seed. In rev-vdW-DF2 its top was over 0.1 eV lower (about 14% of a typical barrier) in 24, and that much higher in 11. Only 10 of the lower ones were converged saddles that lead to the products, and those were at most 0.5 eV lower.", "As a test of the program alone, VASP made r²SCAN+rVV10 single points on the same structures for 1099 steps of smaller fragments without spin. Its barriers differed from our DFT code's by a mean 0.004 eV (0.6% of their mean size), and by at most 0.03."], "outcome": "The top is a saddle that was converged on DFT's forces, with a negative curvature along its mode. DFT relaxations from its two sides gave the structures before and after it. Those could stop at 0.05 eV/Å, so either may be a shelf and no true minimum.", "top_above_the_reactants_eV": {"rev-vdW-DF2": 0.33, "r²SCAN+rVV10": 0.4, "optB88-vdW": 0.26, "RPBE": 0.41, "range": "0.15 eV, 43% of their mean size (0.14 eV without RPBE)"}, "reaction_energy_eV": {"rev-vdW-DF2": 0.05, "r²SCAN+rVV10": 0.24, "optB88-vdW": -0.12, "RPBE": 0.16, "range": "0.36 eV, 253% of their mean size (0.36 eV without RPBE)", "signs": "differ"}, "rates": {"about": "By transition-state theory, at kT/h over the highest in free energy of the top and the two sides, with no tunnelling, diffusion or count of equivalent paths. Where two fragments meet, a constant is per site, and is to be multiplied by both coverages. The adsorbate's atoms vibrate harmonically on a rigid slab, with imaginary modes and those under 50 cm⁻¹ raised to that, which understates the entropy of what is loosely bound.", "°C": [200, 300, 400], "forward": {"rev-vdW-DF2_zero_point_change_to_the_top_eV": -0.04, "rev-vdW-DF2_prefactor_over_the_top_at_300_°C_per_s": "9.2e+12", "log10_rate_constant_per_s": {"rev-vdW-DF2": [9.8, 10.4, 10.8], "r²SCAN+rVV10": [9.0, 9.7, 10.2], "optB88-vdW": [10.6, 11.0, 11.3], "RPBE": [8.9, 9.7, 10.2], "range": [1.7, 1.3, 1.1], "range_without_RPBE": [1.6, 1.3, 1.1]}}, "backward": {"rev-vdW-DF2_zero_point_change_to_the_top_eV": 0.02, "rev-vdW-DF2_prefactor_over_the_top_at_300_°C_per_s": "1.4e+12", "log10_rate_constant_per_s": {"rev-vdW-DF2": [9.0, 9.5, 9.9], "r²SCAN+rVV10": [10.3, 10.6, 10.8], "optB88-vdW": [8.0, 8.7, 9.2], "RPBE": [9.3, 9.7, 10.1], "range": [2.3, 1.9, 1.6], "range_without_RPBE": [2.3, 1.9, 1.6]}}}, "in_rev-vdW-DF2": {"apart": {"PF2*": "P to 2 Al and 2 Rh", "F*": "F to 1 Al", "PF*": "F to 1 Al; P to 2 Al and 2 Rh"}, "along_the_path": {"before": {"eV_against_the_top_on_the_structures_mesh": -0.34, "parting_F1–P2_Å": 1.61, "bonded": "P to 2 Al and 2 Rh"}, "top": {"eV_against_the_top_on_the_structures_mesh": 0.0, "parting_F1–P2_Å": 2.68, "bonded": "F to 1 Al; P to 2 Al and 2 Rh"}, "after": {"eV_against_the_top_on_the_structures_mesh": -0.02, "parting_F1–P2_Å": 3.11, "bonded": "F to 1 Al; P to 2 Al and 2 Rh"}}, "at_the_top": {"bonds_to_the_slab_Å": {"F1–Al(s)": [1.72], "P2–Rh(s)": [2.19, 2.19], "P2–Al(s)": [2.61, 2.78]}, "own_bonds_Å": {"P2–F3": 1.59}, "bader_charge_e": -1.02, "bader_charges_e": {"F1": -0.87, "P2": 0.62, "F3": -0.77}, "work_function_eV": {"clean": 5.05, "with_it": 5.45}, "d_band_centre_of_the_bonded_atoms_when_clean_eV": -1.61, "largest_move_of_a_slab_atom_Å": 0.39, "wavenumbers_cm-1": "63 92 95 105 132 275 319 528 818", "structure_Å": "F1 0.00 0.00 2.05; P2 -2.15 1.52 1.53; F3 -2.18 1.54 3.12; Al(s) -0.10 0.07 0.33; Al(s) -3.86 2.72 -0.04; Rh(s) -1.14 2.60 -0.09; Rh(s) -2.83 0.21 -0.09"}}, "doubts": ["Some of these results are doubtful; see the notes after them."], "notes_on_the_results": {"doubts": ["On a rigid slab the saddle has no imaginary mode, so its lowest one is left out of the rates."]}, "run_times": ["a search for a fragment's poses with the learned potential PET-MAD (67 atoms): 363 s on 16 vCPUs (Intel Xeon).", "a search for a step's saddles with the learned potential PET-MAD (67 atoms): 341 s on 16 vCPUs (AMD EPYC).", "rev-vdW-DF2 search for a saddle and its ends in our DFT code, with the learned potential PET-MAD choosing the steps (67 atoms): 745 s on 16 vCPUs (AMD EPYC).", "rev-vdW-DF2 relaxation of a slab in our DFT code (64 atoms): 21 s on 16 vCPUs (AMD EPYC).", "rev-vdW-DF2 single point on a slab in our DFT code, with a search for lower electronic states, 3 runs (64 to 67 atoms): 12 to 327 s each on 16 vCPUs (AMD EPYC, Intel Xeon).", "r²SCAN+rVV10 single point on a slab in our DFT code, with a search for lower electronic states, 2 runs (64 to 67 atoms): 55 to 83 s each on 16 vCPUs (AMD EPYC).", "optB88-vdW single point on a slab in our DFT code, with a search for lower electronic states, 2 runs (64 to 67 atoms): 19 to 31 s each on 16 vCPUs (AMD EPYC).", "RPBE single point on a slab in our DFT code, with a search for lower electronic states, 2 runs (64 to 67 atoms): 16 to 30 s each on 16 vCPUs (AMD EPYC, Intel Xeon).", "searches for saddles and their ends with a learned potential, and not DFT (67 atoms): 5 s on one shared H100.", "rev-vdW-DF2 force constants of an adsorbate by finite differences in our DFT code (67 atoms): 147 s on 16 vCPUs (AMD EPYC)."]}